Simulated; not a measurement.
{"formula": "CuSn4S8", "space_group": "F-43m", "property": "electric field gradients and quadrupole couplings", "method": {"name": "r²SCAN", "program": "dft", "known_error": "In our tests on 74 crystals, 83 quadrupole couplings of various elements lay typically 10% from the measured ones, and within 25% four times in five, though small ones can be far off."}, "notes": ["The gradients are for atoms at rest. Vzz is the tensor's principal value of largest size. A coupling is the size of eQVzz/h, for the isotope's tabulated quadrupole moment Q (Stone, IAEA, INDC(NDS)-0833, 2021). A site's number counts its element's sites in the structure's order.", "Spin–orbit coupling is left out, which can move the gradients at and beside Sn. In our tests it moved some heavy elements' by next to nothing, and Bi's in Bi₂Se₃ by over half."], "caution": "Some of these results are doubtful; see the notes after them.", "values": {"sites": {"Cu": {"Vzz_1e21_V_per_m2": 0.0}, "Sn": {"Vzz_1e21_V_per_m2": -1.04, "asymmetry": 0.0}, "S1": {"Vzz_1e21_V_per_m2": 0.2, "asymmetry": 0.0, "Vzz_axis": "along ⟨111⟩ (towards a neighbouring Cu)", "isotope": "33S", "quadrupole_coupling_size_MHz": 0.338, "highest_NQR_line_MHz": 0.169}, "S2": {"Vzz_1e21_V_per_m2": -4.04, "asymmetry": 0.0, "Vzz_axis": "along ⟨111⟩", "isotope": "33S", "quadrupole_coupling_size_MHz": 6.77, "highest_NQR_line_MHz": 3.39}}}, "structure": {"cell": {"a": 10.497}, "sites": [["Cu", "4a", 0, 0, 0], ["Sn", "16e", 0.3781, 0.3781, 0.3781], ["S", "16e", 0.127, 0.127, 0.127], ["S", "16e", 0.6238, 0.6238, 0.6238]], "relaxed_in": "r²SCAN", "starting_structure": "a calculated one from the Materials Project"}, "ground_state": {"method": "r²SCAN", "program": "dft", "energy_above_hull_meV_per_atom": 22, "magnetic_order": "none"}, "notes_on_the_results": {"notes": ["At S1, a coarser mesh of k-points changes the gradient by 13%.", "By Löwdin's projections, S1's p orbital along the axis of Vzz holds 1.60 electrons, and the two across it 1.53 each on average; S2's p orbital along the axis of Vzz holds 1.61 electrons, and the two across it 1.47 each on average. These counts move charge from anions to cations, so they compare only between sites with like neighbours, and to about 0.03 electron. In our tests an imbalance of under 0.2 electron followed the gradient poorly.", "At Sn, a coarser mesh of k-points may change the gradient by up to a quarter, or by 0.04 × 10²¹ V/m² where it is small.", "The remaining notes are on the crystal's structure and ground state.", "The ground state's Fermi level lies about 0.6 eV above a gap of about 0.8 eV, with 1 electron between them for every 13 atoms."]}, "run_times": {"this_property": ["r²SCAN single point with electric field gradients, 2 runs (13 atoms): 15 s (7×7×7 k-mesh) and 24 s (9×9×9 k-mesh) on 4 vCPUs (AMD EPYC).", "r²SCAN single point (13 atoms, 7×7×7 k-mesh): 24 s on 4 vCPUs (AMD EPYC).", "Together these used 4.2 vCPU-minutes."]}}